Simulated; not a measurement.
{"formula": "BaNb2N4", "space_group": "Cc", "property": "lattice thermal conductivity", "of": {"temperature_K": 600}, "method": {"name": "the phonons' Boltzmann equation by relaxation times, with three-phonon and isotope scattering, and wave-like tunnelling between branches, on forces from r²SCAN", "program": "The DFT code and phono3py 4.13, with our own scripts for the force constants", "known_error": "In our tests near 300 K, some in PBEsol, crystals that were too anharmonic for this method or had imaginary modes came out at 0.3 to 4 times the measured value."}, "notes": ["The crystal is taken as perfectly ordered, and any mixing of its elements on one kind of site, as in a solid solution, would usually lower the conductivity, and greatly if their masses differ widely.", "An element's sites are numbered in the order in which the structure lists them.", "Wavevectors q are in the reciprocal axes of the conventional cell.", "The remaining notes are on the crystal's structure and ground state.", "The gap in r²SCAN is typically 20 to 30% too narrow, by our tests."], "caution": "Some of these results are doubtful; see the notes after them.", "structure": {"cell": {"a": 8.488, "b": 13.974, "c": 6.138, "beta": 131.95}, "sites": [["Ba", "4a", 0, 0.1119, 0], ["Nb", "4a", 0.0862, 0.434, 0.7218], ["Nb", "4a", 0.2708, 0.2239, 0.7625], ["N", "4a", 0.0292, 0.2394, 0.3504], ["N", "4a", 0.197, 0.4816, 0.5495], ["N", "4a", 0.2236, 0.3169, 0.9425], ["N", "4a", 0.2859, 0.0954, 0.912]], "relaxed_in": "r²SCAN", "starting_structure": "a calculated one from the Alexandria database"}, "values": {"conductivity_W_per_m_K": null}, "ground_state": {"method": "r²SCAN", "program": "dft", "energy_above_hull_meV_per_atom": 39, "magnetic_order": "none"}, "notes_on_the_results": {"notes": ["The conductivity isn't settled, since the fitted force constants give imaginary phonons, among them one of 13i cm⁻¹ at q = (1/5, 0, −2/9) (in the Brillouin zone of Cc), with 43% of its kinetic energy on Nb (22% on Nb2 and 21% on Nb1), 42% on Ba and 15% on N, so the crystal may be unstable at 0 K in this method, though the error from the fit or the k-points can be as large in a soft mode.", "With the imaginary modes simply left out, phono3py gives 1.4 W/(m K) at 600 K, as a mean over directions, with principal values from 1.1 to 1.8. That is by relaxation times and tunnelling, and without four-phonon scattering. It may be far off, and counts as no value. In our test in DFT, five real crystals with modes of up to 110i cm⁻¹ came out at 0.3 to 1.9 times their measured conductivities.", "A separate calculation of its harmonic spectrum, by frozen waves, found no imaginary mode at its own wavevectors.", "The remaining notes are on the crystal's structure and ground state.", "The crystal lies 39 meV per atom above another structure of this formula, one from the Materials Project in space group Pa-3."]}, "run_times": {"this_property": ["Drawing of randomly displaced supercells: 2 s on 4 vCPUs (Intel Xeon).", "r²SCAN single point, 34 runs: from 8 s (70 atoms, 4 k-points) to 43 s (70 atoms, 9 k-points) on 16 vCPUs, summing to 8.8 min.", "r²SCAN single point, 112 runs: from 10 s (42 atoms, 2 k-points) to 36 s (56 atoms, 4 k-points) on 4 vCPUs (Intel Xeon), summing to 41 min.", "r²SCAN DFPT permittivity and Born charges with their ground state (14 atoms, 60 k-points, further k-points of its own for the field's response): 22 s on 16 vCPUs (Intel Xeon).", "phono3py, harmonic phonons, after a fit of force constants to given forces (14 atoms, 630 q-points): 3.7 min on 16 vCPUs (AMD EPYC).", "phono3py, phonon Boltzmann transport by relaxation times with three-phonon scattering, after a fit of force constants to given forces (14 atoms, 630 q-points): 7.2 min on 16 vCPUs (AMD EPYC).", "Together these used 8.0 vCPU-hours."]}}